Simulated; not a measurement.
{"formula": "CaSi2O5", "space_group": "P-1", "property": "point defect", "of": {"defect": "interstitial H"}, "method": {"name": "r²SCAN supercell at one k-point, searched from several starting structures in PBEsol, corrected for its size, and set against HSE06's band edges", "program": "VASP 6.6.1, with our DFT code for the band edges and the permittivity, and pydefect 0.10.1 for the correction", "known_error": "Hydrogen's levels were 0.07 eV from measured ones on average in eight semiconductors, though in wide gaps it came out deep where a shallow state is also seen; formation energies were 0.5 eV off for Schottky and Frenkel pairs, nearly all in halides, and a like calculation of neutral oxygen vacancies was 0.8 eV off."}, "notes": ["Charges from +1 to −1 were calculated, in a supercell of 128 atoms whose images lie 10.4 Å apart. There, at one mean-value k-point, away from Γ, VASP relaxed eleven defect structures with PBEsol, and then, with r²SCAN, the best at each charge that the defect held. A relaxation stops, often at its first step in the second functional, once it is predicted to gain under 4 meV more in the first or 8 meV in the second, and that gain is counted. One that runs out of steps may have up to 50 meV left. The size correction (after Kumagai and Oba) uses a static permittivity of 8.5 to 10.2 by axis.", "Only its likeliest places were calculated, so a lower one may have been missed. Only the nearest neighbours are listed, so longer bonds may be left out. HSE06 often makes so wide a gap too narrow, by a few tenths of an eV or, in the widest, by over 2 eV, so levels may lie further from one edge or both than is given, and one just inside the true gap may be missed. The edges' error also passes into the formation energies of charged states, and of those with a shallow or localised carrier.", "The remaining notes are on the crystal's structure and ground state.", "The measured crystal that matches it was made under high pressure, and may be only metastable at normal pressure.", "The gap in r²SCAN is typically 20 to 30% too narrow, by our tests."], "caution": "Some of these results are doubtful; see the notes after them.", "structure": {"cell": {"a": 6.52, "b": 7.243, "c": 7.55, "alpha": 69.52, "beta": 81.62, "gamma": 84.79}, "sites": [["Ca", "2i", 0.113, 0.5291, 0.2134], ["Ca", "2i", 0.318, 0.9587, 0.3202], ["Si", "1a", 0, 0, 0], ["Si", "1h", 0.5, 0.5, 0.5], ["Si", "2i", 0.1581, 0.1841, 0.5785], ["Si", "2i", 0.3, 0.7468, 0.778], ["Si", "2i", 0.3739, 0.3015, 0.93], ["O", "2i", 0.025, 0.8477, 0.2417], ["O", "2i", 0.0696, 0.199, 0.387], ["O", "2i", 0.1204, 0.8054, 0.9339], ["O", "2i", 0.2167, 0.496, 0.9002], ["O", "2i", 0.2496, 0.3998, 0.5386], ["O", "2i", 0.2537, 0.1002, 0.9853], ["O", "2i", 0.3263, 0.9985, 0.6338], ["O", "2i", 0.3846, 0.6893, 0.5809], ["O", "2i", 0.4499, 0.6573, 0.2554], ["O", "2i", 0.4779, 0.2761, 0.1231]], "relaxed_in": "r²SCAN", "starting_structure": "a measured one from the Crystallography Open Database"}, "values": {"host_band_gap_eV": 6.94, "stable_charges": [1, -1], "transition_levels": [{"charges": "+1/-1", "above_valence_band_eV": 4.47, "below_conduction_band_eV": 2.47}], "formation_energy_with_fermi_level_at_valence_band_top_eV": {"+1": -1.9, "-1": 7.04}, "formation_energy_with_fermi_level_in_mid_gap_eV": 1.57, "growth_for_these_energies": {"favours_the_defect": "most", "chemical_potentials_from_elements_at_0_K_eV": {"H": -0.71}, "in_equilibrium_with": ["H₂ gas at 1000 K and 1 bar"]}}, "ground_state": {"method": "r²SCAN", "program": "our DFT code", "energy_above_hull_meV_per_atom": 62, "magnetic_order": "none"}, "notes_on_the_results": {"notes": ["Aligned by the mean electrostatic potential, HSE06's valence-band top lies 0.86 eV below r²SCAN's, and its conduction-band bottom 0.22 eV above r²SCAN's, whose gap is 5.85 eV with the supercell's settings. Unless it is said below, a deep level stays put while those edges move, so its depth changes by that edge's shift.", "The level (+1/−1) takes more than one electron at once (negative U), and there the charge 0 lies 1.02 eV higher.", "At a charge of +1, it has 1 O at 1.02 Å. At a charge of −1, it has 1 Si at 1.62 Å and 2 Ca at 2.19 to 2.24 Å.", "With the Fermi level at the valence-band top, the formation energy is 3.59 eV at a charge of 0. By these runs that charge is never stable.", "H₂ is taken as no richer than at 1000 K and 1 bar, and all else is at 0 K. Steam and hydrogen's other gaseous compounds are counted only as solids at 0 K, so in a crystal that hydrogen reduces easily the true formation energy is higher. With the Fermi level less than 1.90 eV above the valence-band top its energy is below zero, so it would form until it had pushed the Fermi level back.", "Another form of this crystal is 1 meV per atom lower, so this one may be unstable to a distortion that this supercell can't hold."]}, "run_times": {"this_property": ["Our DFT code, r²SCAN single point (32 atoms, 36 k-points): 7 s on 16 vCPUs (AMD EPYC).", "Our DFT code, HSE06 single point with band energies (32 atoms, 18 k-points, bands at 2 k-points): 1.8 min on 16 vCPUs (AMD EPYC).", "Our DFT code, r²SCAN single point with band energies (32 atoms, 60 k-points, bands at 4 k-points): 11 s on 16 vCPUs (AMD EPYC).", "Our DFT code, r²SCAN DFPT Γ-point phonons, permittivity and Born charges with their ground state (32 atoms, 36 k-points, further k-points of its own for the field's response): 86 s on 16 vCPUs (AMD EPYC).", "pydefect, finite-size charge corrections, 11 runs: 2 to 4 s each on 4 vCPUs (AMD EPYC), summing to 29 s.", "Its runs, timed or not, include those on the perfect crystal, and any on an element, but not those behind its hull of competing phases."]}}